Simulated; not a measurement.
{"formula": "C10H9Cl2HgN3", "space_group": "P-1", "property": "spin–orbit splittings at the band edges", "method": {"name": "r²SCAN with spin–orbit coupling", "program": "dft", "known_error": "In our tests on 11 semiconductors with no atom heavier than tellurium, r²SCAN's split-off energies were typically 5% under the measured ones (in Carrier and Wei, arXiv:cond-mat/0403409), while its gaps are usually too narrow, and its spin splittings have had only one test against measurement (Sakano et al., arXiv:1205.3005)."}, "notes": ["The bands, and so the gap, were made self-consistent with spin–orbit coupling, with no atom moved.", "The crystal has an inversion, which with time reversal keeps every level twofold, so no band's spins are split.", "Coordinates of k are in the reciprocal axes of the conventional cell.", "The remaining notes are on the crystal's structure and ground state.", "In a crystal of molecules, the gap in r²SCAN+rVV10 was typically 35 to 45% narrower than by G₀W₀ in our tests."], "caution": "The crystal's structure or ground state is in some doubt; see the notes after the results.", "structure": {"cell": {"a": 8.195, "b": 8.3, "c": 9.362, "alpha": 110.51, "beta": 106.98, "gamma": 94.04}, "sites": [["Hg", "2i", 0.2192, 0.1972, 0.0798], ["C", "2i", 0.1256, 0.8106, 0.3761], ["C", "2i", 0.1228, 0.6767, 0.4334], ["C", "2i", 0.1588, 0.7806, 0.2341], ["C", "2i", 0.1522, 0.5179, 0.3427], ["C", "2i", 0.1887, 0.6151, 0.1489], ["C", "2i", 0.2788, 0.4695, 0.9016], ["C", "2i", 0.3288, 0.5191, 0.789], ["C", "2i", 0.3378, 0.1933, 0.7908], ["C", "2i", 0.3828, 0.3996, 0.6764], ["C", "2i", 0.3866, 0.2316, 0.6758], ["N", "2i", 0.1829, 0.4857, 0.2025], ["N", "2i", 0.2242, 0.5954, 0.0094], ["N", "2i", 0.2842, 0.3086, 0.9018], ["H", "2i", 0.1044, 0.9388, 0.4427], ["H", "2i", 0.1013, 0.6966, 0.5466], ["H", "2i", 0.1668, 0.8839, 0.1896], ["H", "2i", 0.1515, 0.4087, 0.3806], ["H", "2i", 0.2134, 0.7034, 0.982], ["H", "2i", 0.3267, 0.6512, 0.7935], ["H", "2i", 0.341, 0.0654, 0.7967], ["H", "2i", 0.4241, 0.437, 0.5906], ["H", "2i", 0.4294, 0.1342, 0.5901], ["Cl", "2i", 0.091, 0.8869, 0.8542], ["Cl", "2i", 0.4458, 0.1653, 0.3008]], "relaxed_in": "r²SCAN+rVV10", "starting_structure": "a measured one from the Crystallography Open Database"}, "values": {"r²SCAN_gap_without_the_coupling_eV": 2.75, "r²SCAN_gap_with_the_coupling_eV": 2.75, "valence_top_at": "zone-boundary point k = (0.5, 0, −0.5)", "conduction_bottom_at": "Γ", "valence_spin_splitting_meV": 0, "valence_spin_splitting_coefficient_α_eV_Å": 0, "conduction_spin_splitting_meV": 0, "conduction_spin_splitting_coefficient_α_eV_Å": 0}, "ground_state": {"method": "r²SCAN+rVV10", "program": "dft", "energy_above_hull_meV_per_atom": 244, "magnetic_order": "none"}, "notes_on_the_results": {"notes": ["Without the coupling, neither edge is a threefold level that lies clear of the other bands, so no split-off energy is given.", "The remaining notes are on the crystal's structure and ground state.", "The crystal's relaxation moved far from the starting structure.", "Its volume ends 7% smaller than in the measured structure from which it began. The calculation leaves out thermal and zero-point expansion."]}, "run_times": {"this_property": ["r²SCAN single point, 2 runs (50 atoms): 5 s (3×3×3 k-mesh) and 28 s (96 k-points) on 16 vCPUs.", "r²SCAN single point with band energies, 3 runs (50 atoms, 3×3×3 k-mesh): from 12 s (bands at 59 k-points) to 20 s (bands at 15 k-points) on 16 vCPUs, summing to 50 s.", "r²SCAN+SOC single point with band energies (50 atoms, 3×3×3 k-mesh, with a search for the band edges over many further k-points): 25 s on 16 vCPUs (AMD EPYC).", "Together these used 29 vCPU-minutes."]}}